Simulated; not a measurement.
{"property": "capture of carriers at a defect's level", "host": "α-Al₂O₃", "formula": "Al2O3", "space_group": "R-3c", "defect": "C on a site of O next to Zn on a site of Al", "symbol": "C_O–Zn_Al", "level": "(+2/+1)", "series": ["Capture at the levels of C_O–Zn_Al in α-Al₂O₃", "Capture at the (+2/+1) level of C_O in α-Al₂O₃, alone and with a neighbouring defect", "Capture at the (+2/+1) level of Zn_Al in α-Al₂O₃, alone and with a neighbouring defect"], "method": "Every value is calculated by DFT, and not measured, in our plane-wave PAW DFT code. Each is under its method's name: the screened hybrid HSE06; DD-r²SCAN, which is r²SCAN with a share of 1/ε∞ = 0.322 of unscreened exact exchange; the middle-range hybrid HISS; or plain r²SCAN, whose gap is too narrow. The cell has 190 sites, on r²SCAN's lattice, with one mean-value k-point and smooth cutoffs centred on 510 eV (HSE06 and HISS) and 540 eV (DD-r²SCAN and r²SCAN). Each charge's start came from a search of many sites, shapes and spins in r²SCAN and HSE06, on an earlier build. HSE06 relaxed those starts. To find two states that a downhill path joins, one charge's structure is then given the other charge and relaxed. Each method relaxed both states at those spins, and followed each along the line through the minima, with closed shells kept unpolarised. Lower electronic states were searched for at both minima's structures, and not at the other points. The points take a looser SCF tolerance than the default, which moved a test's energy by under 0.2 meV. Where the carrier leaves its orbital on the defect, the difference of the two curves is extended as a straight line. Levels have Kumagai and Oba's correction (Phys. Rev. B 89, 195205), and count from that method's own band edges. The ions beyond the cell are added, as a second vibration that a point charge displaces, to the relaxation energies, Huang–Rhys factors, light, barriers and cross-sections. Cross-sections follow Alkauskas, Yan and Van de Walle (Phys. Rev. B 90, 075202), on each method's anharmonic curves. All take HSE06's electron–phonon coupling with the bands within 26 meV of the edge, uncorrected for the cell's charge, and a point charge's Sommerfeld factor at HSE06's harmonic mean mass. That analysis is by our own code. There is no spin–orbit coupling, dispersion term, vibrational entropy or narrowing of the gap by vibrations.", "lab_check": {"result": "This kind missed most of the marks that were set before it was compared with measurements. Only its levels passed. The figures are HSE06's, mostly for Si, Ge and GaN, and no gate oxide or silicon nitride was checked.", "levels": "Passed in HSE06 and DD-r²SCAN, and missed in the other two. 55 of 57 were found, and missed by 0.13 eV on average (10% of the gap), and by up to 0.67. DD-r²SCAN's missed by 0.13, HISS's by 0.18 and r²SCAN's by 0.28. Differences within a host missed by 0.14 eV, which is 90% of their mean size, though those over 0.2 eV had the right sign in 93% of pairs. The only three in oxides (Ga₂O₃ and ZnO) were all about 0.4 eV too shallow (34 to 71% of their depth). HSE06's gaps of GaN and AlN are 8% too narrow, and the other hybrids' 5 to 16% too wide. Oxides' gaps may be further off.", "relaxation_energies": "Missed. 20 were too large by 0.17 eV on average (53% of the measured mean), as an offset and not a factor, and the other hybrids' were larger still. In GaN about 0.07 eV of that comes from how the measured ones are defined. Changes within a host were good to 28%, and those over 0.1 eV had the right sign in 96% of pairs. Ten phonon energies were 37% too low, largely as they leave out the ions beyond the cell.", "light": "Missed. All 16 energies were too low, by 0.45 eV on average (17%; DD-r²SCAN's missed by 12% and HISS's by 11%) and by up to 1.3 in ZnO, though changes over 0.2 eV within a host all had the right sign. Ten widths in GaN were within 11% on average, but their order was unreliable.", "cross_sections": "Missed badly. 30 of 44 got a value. The 16 that release under three times their relaxation energy were off by a median factor of 10, and by up to 10⁵. The other 14 were off by a median factor of about 6,000, and by up to 10¹⁰ or more, nearly all too low, as were all 7 at attractive centres.", "barriers": "Missed. The cross-sections' own had a value for only 11, which missed by 0.02 eV on average, or as much as their size. Of the 16 classical barriers on the curves, 8 were under 0.1 eV, and the rest were 0.12 to 2.3 eV. So a high barrier or a small cross-section here doesn't show that the real capture is slow."}, "known_error": "A random sample, of 69 levels of 25 defects, was repeated in HSE06 in a cell about twice as large, at one k-point. In gaps over 2 eV the levels moved by 0.3% of the gap on average, the relaxation energies by 1.5% of their mean and the barriers by 5% of theirs. In narrower gaps those were 1.3%, 7% and 27%, the last mostly in a few cases. Cross-sections typically moved under twofold, but at worst by over 10⁵ (in Ge). By the later, fuller set of those repeats, about one in nine distances between the minima, and one in seven Huang–Rhys factors, moved by 10% or more. Searching 26 crossings in all coordinates changed their barriers by about 20% of their mean, and lowered 5 by over 0.1 eV. In a small cell, VASP's HSE06 repeated 172 sums of the two relaxation energies to 0.3% of their mean in the wider gaps, and to 0.5% in the narrower. In one more it ended in another electronic state, and was 55% higher. A barrier that rests on an extended curve is rough. Searching 61 defects again, with three times the random moves, found a lower state at 7 of their 183 stable charges (4%).", "definitions": "Q is the mass-weighted distance along the straight line from the higher charge's minimum (x = 0) to the lower's (x = 1). A charge's relaxation energy is its energy at the other's structure above its own minimum. Its phonon energy is from the cell's curvature along Q about that minimum, and its Huang–Rhys factor counts the phonons in its relaxation. A barrier on the curves is the least classical energy at which the two states meet, with the carrier at its band's edge. Tunnelling or a crossing off the line can make a real activation energy far lower, and a repulsive centre's field adds to it. Marcus's is (released − λ)²/4λ, for the mean relaxation energy λ, where the two are within twofold. A capture is inverted if it releases more than the final charge's relaxation energy. Light's energies are vertical ones, between the level and that band's edge. They're given where they lie in the gap and both charges keep the carrier on the defect, and don't show that it glows. A width is at half height, for a Gaussian. It takes one vibration along the line for all those in the cell, and so is narrower than they would give wherever soft and stiff ones both take part. A cross-section is for direct capture by many phonons alone, into one final structure, and is the coefficient over √(3kT/m), with the density-of-states mass. It leaves out capture through excited or hydrogen-like states, other vibrations, Auger capture and light, so a real one can be far larger. The carrier is taken to be in its band, though many oxides trap holes by themselves. A host's atom between the sites, with an empty site beside it, has sometimes just swung aside by about 1 Å, with its bonds whole. A small v is a vacancy.", "notes_with_values_in_HSE06_unless_they_name_another_method": ["Some of these results are doubtful; see the notes after them."], "band_gap_eV": {"HSE06": 8.11, "DD-r²SCAN": 10.15, "HISS": 9.45, "r²SCAN": 7.15}, "level_above_valence_band_eV": {"HSE06": 3.02, "DD-r²SCAN": 4.19, "HISS": 3.7, "r²SCAN": 2.24}, "distance_between_the_minima_u½Å": {"HSE06": 1.65, "DD-r²SCAN": 1.69, "HISS": 1.72, "r²SCAN": 1.63}, "longest_move_of_an_atom_Å": {"HSE06": 0.17, "DD-r²SCAN": 0.18, "HISS": 0.17, "r²SCAN": 0.18}, "part_of_each_relaxation_energy_from_ions_beyond_the_cell_eV": 0.39, "states": [{"charge": 2, "net_spin_μB": 1, "structure_in_HSE06": "One Zn lies on a 6-fold site of Al, with 5 O at 1.85 to 2.29 Å and 1 C at 2.11 Å. One C lies between the sites, with 2 O at 1.41 to 1.42 Å, 1 Zn at 2.11 Å and 1 Al at 2.18 Å. A 4-fold site of O is empty, 1.84 Å from the Zn and 1.29 Å from the C. Those two atoms are 2.11 Å apart. Of the host's other atoms, these have drawn apart: O–Al from 1.97 to 2.67 Å.", "relaxation_energy_eV": {"HSE06": 1.61, "DD-r²SCAN": 1.75, "HISS": 1.74, "r²SCAN": 1.54}, "phonon_energy_meV": {"HSE06": 63, "DD-r²SCAN": 64, "HISS": 63, "r²SCAN": 63}, "Huang_Rhys_factor": {"HSE06": 23.0, "DD-r²SCAN": 25.0, "HISS": 25.0, "r²SCAN": 22.0}}, {"charge": 1, "net_spin_μB": 0, "structure_in_HSE06": "One Zn lies 0.31 Å from a 6-fold site of Al, with 5 O at 1.85 to 2.32 Å and 1 C at 2.02 Å. One C lies between the sites, with 2 O at 1.52 to 1.54 Å, 1 Zn at 2.02 Å and 2 Al at 2.03 to 2.15 Å. A 4-fold site of O is empty, 1.76 Å from the Zn and 1.13 Å from the C. Those two atoms are 2.02 Å apart. Of the host's other atoms, these have drawn apart: O–Al from 1.97 to 2.59 Å.", "relaxation_energy_eV": {"HSE06": 1.61, "DD-r²SCAN": 1.73, "HISS": 1.72, "r²SCAN": 1.59}, "phonon_energy_meV": {"HSE06": 61, "DD-r²SCAN": 62, "HISS": 61, "r²SCAN": 61}, "Huang_Rhys_factor": {"HSE06": 24.0, "DD-r²SCAN": 25.0, "HISS": 25.0, "r²SCAN": 23.0}}], "electron_capture": {"reaction": "C_O–Zn_Al(+2) + e⁻ → C_O–Zn_Al(+1)", "centre": "attractive", "energy_released_eV": {"HSE06": 5.09, "DD-r²SCAN": 5.96, "HISS": 5.75, "r²SCAN": 4.91}, "barrier_on_the_curves_eV": {"HSE06": 2.16, "DD-r²SCAN": "over 2.5", "HISS": "over 2.5", "r²SCAN": 1.99}, "Marcus's_barrier_eV": {"HSE06": 1.88, "DD-r²SCAN": "over 2.5", "HISS": 2.33, "r²SCAN": 1.78}, "emitted_light_eV": {"HSE06": 3.48, "DD-r²SCAN": 4.23, "HISS": 4.02, "r²SCAN": 3.32}, "its_width_at_0_K_eV": {"HSE06": 0.8, "DD-r²SCAN": 0.83, "HISS": 0.82, "r²SCAN": 0.8}, "absorbed_light_that_frees_the_carrier_eV": {"HSE06": 6.7, "DD-r²SCAN": 7.72, "HISS": 7.49, "r²SCAN": 6.45}, "doubts_on_the_cross_section": "In HSE06 the capture releases over three times its relaxation energy, where one vibration gives far too little, and other routes usually take over. An attractive centre often captures much faster through its hydrogen-like states.", "direct_multiphonon_cross_section_at_300_K_cm²": {"HSE06": "under 1e-24", "DD-r²SCAN": "under 1e-24", "HISS": "under 1e-24", "r²SCAN": "under 1e-24"}, "in_HSE06": {"coupling_eV_per_u½Å": 0.019, "coupling_taken_at": "C_O–Zn_Al(+1)", "Sommerfeld_factor_at_300_K": 20.0}}, "hole_capture": {"reaction": "C_O–Zn_Al(+1) + h⁺ → C_O–Zn_Al(+2)", "centre": "repulsive", "energy_released_eV": {"HSE06": 3.02, "DD-r²SCAN": 4.19, "HISS": 3.7, "r²SCAN": 2.24}, "barrier_on_the_curves_eV": {"HSE06": 0.35, "DD-r²SCAN": 0.93, "HISS": 0.6, "r²SCAN": 0.09}, "Marcus's_barrier_eV": {"HSE06": 0.31, "DD-r²SCAN": 0.86, "HISS": 0.56, "r²SCAN": 0.07}, "emitted_light_eV": {"HSE06": 1.42, "DD-r²SCAN": 2.43, "HISS": 1.96, "r²SCAN": 0.7}, "its_width_at_0_K_eV": {"HSE06": 0.79, "DD-r²SCAN": 0.83, "HISS": 0.82}, "absorbed_light_that_frees_the_carrier_eV": {"HSE06": 4.64, "DD-r²SCAN": 5.92, "HISS": 5.42, "r²SCAN": 3.83}, "doubts_on_the_cross_section": "With the coupling at C_O–Zn_Al(+1) instead, HSE06 gives 4.1e-23 cm².", "direct_multiphonon_cross_section_at_300_K_cm²": {"HSE06": 5.3e-22, "DD-r²SCAN": "under 1e-24", "HISS": 7.8e-24, "r²SCAN": 4.7e-20}, "in_HSE06": {"coupling_eV_per_u½Å": 0.0057, "coupling_taken_at": "C_O–Zn_Al(+2)", "Sommerfeld_factor_at_300_K": 0.0013, "coefficient_at_300_K_cm³_per_s": 4.3e-15, "cross_section_cm²": {"150 K": 4.3e-23, "450 K": 2.9e-21}, "its_activation_energy_near_300_K_eV": 0.1}}, "agreement_between_methods": {"the_level_lies": {"in the gap's lower half": "HSE06, DD-r²SCAN, HISS and r²SCAN"}, "the_lower_barrier_on_the_curves_is": {"the hole's": "HSE06, DD-r²SCAN, HISS and r²SCAN"}, "the_electron's_capture_is": {"inverted": "HSE06, DD-r²SCAN, HISS and r²SCAN"}, "the_hole's_capture_is": {"inverted": "HSE06, DD-r²SCAN, HISS and r²SCAN"}, "range_of_λ_among_the_hybrids_as_percent_of_its_mean": 8}, "atoms_in_HSE06": {"orbital_that_takes_the_carrier": "By Löwdin's projections at x = 0.5 and one k-point, which can make like atoms differ, it has 56% on C1 (mostly p), 7% on O1 (mostly p) and 7% on O2 (mostly p), and 0% on the half of the atoms that is furthest from the defect.", "bonds_and_near_distances_that_change_most_Å_from_+2_to_+1": ["Al1–C1 2.179 → 2.025", "Al2–C1 2.304 → 2.153", "O1–C1 1.407 → 1.536", "O2–Al5 2.161 → 2.046", "O2–C1 1.419 → 1.522", "Zn1–C1 2.112 → 2.020"], "columns": "atom | place at x = 0, in Å from the defect's middle | move to x = 1, in Å | moments at x = 0 and 1, in μB | Bader charges likewise", "nearest_atoms": ["Zn1 | 0.80 -0.96 -0.04 | 0.00 0.09 0.03 | 0.06 0.00 | 1.32 1.29", "C1 | -0.78 0.37 -0.49 | 0.07 0.07 0.14 | 0.48 0.00 | 0.35 -0.37", "O1 | -0.97 -0.68 -1.42 | 0.04 0.01 0.02 | 0.10 0.00 | -1.43 -1.41", "O2 | -0.87 1.54 -1.30 | -0.03 0.09 0.01 | 0.09 0.00 | -1.47 -1.45", "O3 | 2.54 -1.01 0.57 | 0.01 -0.01 0.00 | 0.00 0.00 | -1.61 -1.62", "O4 | -0.34 -2.37 0.58 | 0.01 0.02 0.00 | 0.00 0.00 | -1.62 -1.63", "Al1 | -1.84 0.42 1.41 | -0.01 0.00 -0.09 | 0.05 0.00 | 2.56 2.55", "Al2 | 0.94 1.87 -0.84 | -0.02 -0.10 0.00 | 0.04 0.00 | 2.58 2.57", "O5 | 1.44 -2.14 -1.68 | 0.01 -0.01 0.00 | 0.00 0.00 | -1.67 -1.68", "Al3 | 0.75 1.95 1.98 | -0.02 -0.01 -0.02 | 0.00 0.00 | 2.57 2.57", "O6 | 1.50 0.42 -1.73 | 0.05 0.00 -0.07 | 0.04 0.00 | -1.67 -1.70", "Al4 | -1.81 0.47 -2.65 | 0.03 0.00 0.08 | 0.01 0.00 | 2.58 2.59", "O7 | 0.00 3.00 0.54 | 0.00 0.02 0.03 | 0.00 0.00 | -1.72 -1.72", "Al5 | -1.70 3.23 -0.23 | 0.01 -0.03 -0.01 | 0.01 0.00 | 2.59 2.59"]}, "curves_in_HSE06": {"columns": "x | Q in u½Å | the cell's energy in eV above its own minimum, of C_O–Zn_Al(+2) | of C_O–Zn_Al(+1). Brackets mark a point that the curve leaves out, as one charge's electrons are changing their state there or before it, and a dash one that wasn't obtained.", "points": ["-1.38 | -2.28 | 2.608 | 6.931", "-1.02 | -1.69 | 1.407 | 5.009", "-0.68 | -1.12 | 0.607 | 3.439", "-0.33 | -0.55 | 0.145 | 2.172", "0.00 | 0.00 | 0.000 | 1.218", "0.25 | 0.41 | 0.079 | 0.683", "0.50 | 0.83 | 0.312 | 0.303", "0.75 | 1.24 | 0.692 | 0.076", "1.00 | 1.65 | 1.211 | 0.000", "1.34 | 2.22 | 2.126 | 0.139", "1.71 | 2.82 | 3.342 | 0.598", "2.09 | 3.45 | (4.700) | 1.396", "2.49 | 4.11 | – | 2.594"]}, "repeats": {"HSE06_in_80_sites_at_one_k_point": {"level_above_valence_band_eV": 3.01, "distance_u½Å": 1.61, "relaxation_energies_eV": [1.62, 1.62], "barriers_eV": {"electron": 2.14, "hole": 0.32}, "sum_of_that_cell's_own_two_relaxation_energies_at_those_structures_eV": {"HSE06 in our DFT code": 2.19, "HSE06 in VASP 6.6.1, at 600 eV": 2.195, "the RPA on HSE06's orbitals, in our DFT code, for which one k-point is rough, above all in a narrow gap": 2.245}}, "HSE06_in_380_sites_at_one_k_point": {"level_above_valence_band_eV": 3.04, "distance_u½Å": 1.73, "relaxation_energies_eV": [1.6, 1.61], "barriers_eV": {"electron": 2.16, "hole": 0.36}, "cross_sections_at_300_K_cm²": {"electron": "under 1e-24", "hole": 7.3e-22}}}, "host_crystal": {"primitive_cell_Å": ["-4.7596 0.0000 0.0000", "2.3798 -4.1219 0.0000", "-2.3798 1.3740 4.3321"], "supercell_matrix": [[-2, -3, -1], [0, 2, -1], [3, 0, -1]], "nearest_image_Å": 12.7, "means_over_directions_in_r²SCAN": {"optical_permittivity": 3.1, "static_permittivity": 10.1, "mean_longitudinal_optical_phonon_meV": 108}, "masses_of_one_band_and_valley_in_HSE06": {"electron": {"density_of_states": 0.38, "harmonic_mean": 0.38}, "hole": {"density_of_states": 2.1, "harmonic_mean": 0.9}}}, "notes_on_the_results": {"notes_with_values_in_HSE06_unless_they_name_another_method": ["In C_O–Zn_Al(+2), C has left its site.", "In C_O–Zn_Al(+1), C has left its site."]}, "run_times": ["HSE06 relaxation and search for lower electronic states in our DFT code, 3 runs (190 atoms): 21 to 31 s each on one H100.", "HSE06 in our DFT code: both charges' relaxations, the points of both curves, and the searches for lower electronic states, 3 runs (80 to 380 atoms): 70 to 425 s each on one H100.", "HSE06 relaxation of the perfect supercell, and band edges in the primitive cell, in our DFT code, 3 runs (80 to 380 atoms): 9 to 22 s each on one H200.", "HSE06 electron–phonon couplings with the band edges in our DFT code, 2 runs (190 to 380 atoms): 104 to 363 s each on one H100.", "DD-r²SCAN in our DFT code: both charges' relaxations, the points of both curves, and the searches for lower electronic states (190 atoms): 186 s on one H100.", "DD-r²SCAN relaxation of the perfect supercell, and band edges in the primitive cell, in our DFT code (190 atoms): 14 s on one H200.", "HISS in our DFT code: both charges' relaxations, the points of both curves, and the searches for lower electronic states (190 atoms): 243 s on one H100.", "HISS relaxation of the perfect supercell, and band edges in the primitive cell, in our DFT code (190 atoms): 28 s on one H200.", "r²SCAN in our DFT code: both charges' relaxations, the points of both curves, and the searches for lower electronic states (190 atoms): 754 s on 32 vCPUs (AMD EPYC 9755).", "r²SCAN relaxation of the perfect supercell, and band edges in the primitive cell, in our DFT code (190 atoms): 12 s on 32 vCPUs (AMD EPYC).", "two points in the RPA on HSE06's orbitals in our DFT code, in the small cell, 2 runs (80 atoms): 92 to 120 s each on one H100."]}